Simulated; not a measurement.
{"material": "amorphous Sc₀.₆Nb₀.₄O₁.₃₈N₀.₃₅ on GaN", "family": "amorphous insulators on GaN and silicon carbide", "design": {"channel": "GaN", "host": "Sc", "guest": "Nb", "share": 0.4, "nitrogen": 0.2}, "what": "one periodic stack of amorphous Sc₀.₆Nb₀.₄O₁.₃₈N₀.₃₅ and GaN(0001), with two interfaces", "formula": "Ga120Nb16Sc24H18N136O61", "method": "Quenched from the melt with the learned potential PET-MAD, and partly relaxed in r²SCAN with the channel's inner planes held. The barriers use this stack's line-up, HSE06 edges for the channel, and dielectric-dependent PBE0 edges for the vibrating glass. The channel is two mirrored halves, whose backs are capped with hydrogen and face each other across a gap.", "check_against_measurements": {"summary": "Barriers for holes were compared with 18 photoemission values from three groups, mostly of simple oxides on GaN. A change of insulator within one group's values was 0.63 eV off, against 1.03 eV for predicting no change, but among the metal oxides alone it was hardly better than predicting no change. Barriers for electrons failed the same check (1.6 eV off, no better than no change), and oxynitrides, the interface's own dipole and the other properties are unchecked.", "properties": {"barrier for holes": {"bar": "missed, with an error in a change of 0.63 eV, where 0.5 was allowed and predicting no change gives 1.03", "least_change_taken_as_resolved": "0.65 eV"}}, "failed": {"barrier for electrons": "an error in a change of 1.63 eV, against a bar of 0.50 and 1.60 for predicting no change"}}, "known_limit": "Against 12 measured cases on GaN and SiC, ten of this method's conduction edges were within about 0.8 eV, as often high as low. MgO's was about 3 eV too low, and that of an oxide of Al and Ti 1.5 eV too high. So a change in the barrier for electrons between insulators was no better than predicting none.", "caveats": ["By our own rule, a cell is partly crystallised if its cations' strongest Bragg peak is over half a perfect crystal's. Glassy ones have 0.15 to 0.4 of it, and some lie between.", "The hybrid's gaps of these glasses can miss those of real films by about 2 eV either way. Silica's is 9.9 eV against a measured 8.9 (Afanas'ev and Stesmans, 2000), and MgO's barriers on GaN are 2.3 eV for holes and 0.1 for electrons, against a measured 1.2 and 2.8 (Supardan and colleagues, 2019)."], "quench_ps": 14.1, "partly_crystallised": false, "strongest_bragg_peak_of_the_cations": 0.281, "barriers_ev": {"electrons": 0.982, "holes": -0.024}, "r2scan_gap_at_one_k_point_ev": 1.587, "largest_force_left_ev_angstrom": 0.067, "structure_from_learned_potential": {"lattice_angstrom": [[9.567, 5.524, 0.0], [-9.567, 5.524, 0.0], [0.0, 0.0, 47.077]], "sites_fractional": [["Ga", 0.9941, 0.4962, 0.5941], ["Ga", 0.1584, 0.8294, 0.5958], ["Ga", 0.9964, 0.0029, 0.5964], ["Ga", 0.1657, 0.3356, 0.5968], ["Ga", 0.3255, 0.6629, 0.5945], ["Ga", 0.3276, 0.1642, 0.5961], ["Ga", 0.4968, 0.4974, 0.599], ["Ga", 0.6607, 0.8308, 0.5967], ["Ga", 0.4977, 0.0001, 0.5955], ["Ga", 0.6617, 0.3314, 0.5936], ["Ga", 0.8276, 0.6666, 0.5962], ["Ga", 0.8301, 0.1676, 0.5972], ["N", 0.1609, 0.6659, 0.5816], ["N", 0.3274, 0.9962, 0.5834], ["N", 0.1636, 0.1673, 0.5827], ["N", 0.3329, 0.4997, 0.583], ["N", 0.4941, 0.8311, 0.5824], ["N", 0.4938, 0.3317, 0.5821], ["N", 0.6604, 0.664, 0.5828], ["N", 0.8277, 0.9991, 0.5834], ["N", 0.6649, 0.1652, 0.5817], ["N", 0.8289, 0.5007, 0.5824], ["N", 0.9955, 0.8345, 0.5825], ["N", 0.9971, 0.3308, 0.5822], ["Ga", 0.1663, 0.667, 0.5403], ["Ga", 0.3327, 0.9996, 0.5412], ["Ga", 0.1664, 0.1669, 0.5411], ["Ga", 0.334, 0.4996, 0.5413], ["Ga", 0.4997, 0.8331, 0.5409], ["Ga", 0.4987, 0.3337, 0.5409], ["Ga", 0.6652, 0.6659, 0.5414], ["Ga", 0.8324, 0.9998, 0.5414], ["Ga", 0.667, 0.1662, 0.5406], ["Ga", 0.8328, 0.5006, 0.5406], ["Ga", 0.9993, 0.8336, 0.541], ["Ga", 0.9997, 0.3324, 0.5409], ["N", 0.0, 0.5, 0.5272], ["N", 0.1667, 0.8333, 0.5272], ["N", 0.0, 0.0, 0.5272], ["N", 0.1667, 0.3333, 0.5272], ["N", 0.3333, 0.6667, 0.5272], ["N", 0.3333, 0.1667, 0.5272], ["N", 0.5, 0.5, 0.5272], ["N", 0.6667, 0.8333, 0.5272], ["N", 0.5, 0.0, 0.5272], ["N", 0.6667, 0.3333, 0.5272], ["N", 0.8333, 0.6667, 0.5272], ["N", 0.8333, 0.1667, 0.5272], ["Ga", 0.0, 0.5, 0.4857], ["Ga", 0.1667, 0.8333, 0.4857], ["Ga", 0.0, 0.0, 0.4857], ["Ga", 0.1667, 0.3333, 0.4857], ["Ga", 0.3333, 0.6667, 0.4857], ["Ga", 0.3333, 0.1667, 0.4857], ["Ga", 0.5, 0.5, 0.4857], ["Ga", 0.6667, 0.8333, 0.4857], ["Ga", 0.5, 0.0, 0.4857], ["Ga", 0.6667, 0.3333, 0.4857], ["Ga", 0.8333, 0.6667, 0.4857], ["Ga", 0.8333, 0.1667, 0.4857], ["N", 0.1667, 0.6667, 0.4721], ["N", 0.3333, 1.0, 0.4721], ["N", 0.1667, 0.1667, 0.4721], ["N", 0.3333, 0.5, 0.4721], ["N", 0.5, 0.8333, 0.4721], ["N", 0.5, 0.3333, 0.4721], ["N", 0.6667, 0.6667, 0.4721], ["N", 0.8333, 1.0, 0.4721], ["N", 0.6667, 0.1667, 0.4721], ["N", 0.8333, 0.5, 0.4721], ["N", 0.0, 0.8333, 0.4721], ["N", 1.0, 0.3333, 0.4721], ["Ga", 0.1667, 0.6667, 0.4305], ["Ga", 0.3333, 1.0, 0.4305], ["Ga", 0.1667, 0.1667, 0.4305], ["Ga", 0.3333, 0.5, 0.4305], ["Ga", 0.5, 0.8333, 0.4305], ["Ga", 0.5, 0.3333, 0.4305], ["Ga", 0.6667, 0.6667, 0.4305], ["Ga", 0.8333, 1.0, 0.4305], ["Ga", 0.6667, 0.1667, 0.4305], ["Ga", 0.8333, 0.5, 0.4305], ["Ga", 0.0, 0.8333, 0.4305], ["Ga", 1.0, 0.3333, 0.4305], ["N", 0.0, 0.5, 0.4169], ["N", 0.1667, 0.8333, 0.4169], ["N", 0.0, 0.0, 0.4169], ["N", 0.1667, 0.3333, 0.4169], ["N", 0.3333, 0.6667, 0.4169], ["N", 0.3333, 0.1667, 0.4169], ["N", 0.5, 0.5, 0.4169], ["N", 0.6667, 0.8333, 0.4169], ["N", 0.5, 0.0, 0.4169], ["N", 0.6667, 0.3333, 0.4169], ["N", 0.8333, 0.6667, 0.4169], ["N", 0.8333, 0.1667, 0.4169], ["Ga", 0.0, 0.5, 0.3753], ["Ga", 0.1667, 0.8333, 0.3753], ["Ga", 0.0, 0.0, 0.3753], ["Ga", 0.1667, 0.3333, 0.3753], ["Ga", 0.3333, 0.6667, 0.3753], ["Ga", 0.3333, 0.1667, 0.3753], ["Ga", 0.5, 0.5, 0.3753], ["Ga", 0.6667, 0.8333, 0.3753], ["Ga", 0.5, 0.0, 0.3753], ["Ga", 0.6667, 0.3333, 0.3753], ["Ga", 0.8333, 0.6667, 0.3753], ["Ga", 0.8333, 0.1667, 0.3753], ["N", 0.1667, 0.6667, 0.3617], ["N", 0.3333, 1.0, 0.3617], ["N", 0.1667, 0.1667, 0.3617], ["N", 0.3333, 0.5, 0.3617], ["N", 0.5, 0.8333, 0.3617], ["N", 0.5, 0.3333, 0.3617], ["N", 0.6667, 0.6667, 0.3617], ["N", 0.8333, 1.0, 0.3617], ["N", 0.6667, 0.1667, 0.3617], ["N", 0.8333, 0.5, 0.3617], ["N", 0.0, 0.8333, 0.3617], ["N", 1.0, 0.3333, 0.3617], ["H", 0.3333, 1.0, 0.3401], ["H", 0.1667, 0.1667, 0.3401], ["H", 0.3333, 0.5, 0.3401], ["H", 0.5, 0.8333, 0.3401], ["H", 0.6667, 0.6667, 0.3401], ["H", 0.6667, 0.1667, 0.3401], ["H", 0.8333, 0.5, 0.3401], ["H", 0.0, 0.8333, 0.3401], ["H", 1.0, 0.3333, 0.3401], ["Ga", 0.0029, 0.5018, 0.0026], ["Ga", 0.1648, 0.8306, 0.0019], ["Ga", 0.9977, 0.9994, 0.0027], ["Ga", 0.1732, 0.3413, 0.9977], ["Ga", 0.3322, 0.6732, 0.0001], ["Ga", 0.3345, 0.1677, 0.0064], ["Ga", 0.5011, 0.5062, 0.9969], ["Ga", 0.6627, 0.8319, 0.0008], ["Ga", 0.5045, 0.0015, 0.999], ["Ga", 0.67, 0.3379, 0.0024], ["Ga", 0.8354, 0.6693, 0.0001], ["Ga", 0.8371, 0.1696, 0.9992], ["N", 0.1674, 0.6683, 0.0156], ["N", 0.3354, 0.0006, 0.013], ["N", 0.1683, 0.1715, 0.0128], ["N", 0.3365, 0.5059, 0.0123], ["N", 0.4994, 0.8358, 0.0143], ["N", 0.4999, 0.3384, 0.0128], ["N", 0.6655, 0.666, 0.0133], ["N", 0.8305, 0.0011, 0.014], ["N", 0.67, 0.1692, 0.014], ["N", 0.8363, 0.5034, 0.0144], ["N", 0.001, 0.8349, 0.015], ["N", 0.0042, 0.3328, 0.0135], ["Ga", 0.1673, 0.6666, 0.0562], ["Ga", 0.3341, 0.9985, 0.0558], ["Ga", 0.1656, 0.168, 0.0557], ["Ga", 0.3341, 0.5011, 0.0543], ["Ga", 0.4999, 0.8334, 0.0553], ["Ga", 0.5016, 0.3363, 0.0557], ["Ga", 0.6664, 0.6664, 0.0548], ["Ga", 0.8319, 0.0001, 0.0554], ["Ga", 0.6675, 0.1663, 0.0552], ["Ga", 0.8344, 0.5012, 0.0557], ["Ga", 0.9996, 0.8327, 0.0559], ["Ga", 0.0005, 0.3326, 0.055], ["N", 0.0, 0.5, 0.0688], ["N", 0.1667, 0.8333, 0.0688], ["N", 0.0, 0.0, 0.0688], ["N", 0.1667, 0.3333, 0.0688], ["N", 0.3333, 0.6667, 0.0688], ["N", 0.3333, 0.1667, 0.0688], ["N", 0.5, 0.5, 0.0688], ["N", 0.6667, 0.8333, 0.0688], ["N", 0.5, 0.0, 0.0688], ["N", 0.6667, 0.3333, 0.0688], ["N", 0.8333, 0.6667, 0.0688], ["N", 0.8333, 0.1667, 0.0688], ["Ga", 0.0, 0.5, 0.1103], ["Ga", 0.1667, 0.8333, 0.1103], ["Ga", 0.0, 0.0, 0.1103], ["Ga", 0.1667, 0.3333, 0.1103], ["Ga", 0.3333, 0.6667, 0.1103], ["Ga", 0.3333, 0.1667, 0.1103], ["Ga", 0.5, 0.5, 0.1103], ["Ga", 0.6667, 0.8333, 0.1103], ["Ga", 0.5, 0.0, 0.1103], ["Ga", 0.6667, 0.3333, 0.1103], ["Ga", 0.8333, 0.6667, 0.1103], ["Ga", 0.8333, 0.1667, 0.1103], ["N", 0.1667, 0.6667, 0.1239], ["N", 0.3333, 1.0, 0.1239], ["N", 0.1667, 0.1667, 0.1239], ["N", 0.3333, 0.5, 0.1239], ["N", 0.5, 0.8333, 0.1239], ["N", 0.5, 0.3333, 0.1239], ["N", 0.6667, 0.6667, 0.1239], ["N", 0.8333, 1.0, 0.1239], ["N", 0.6667, 0.1667, 0.1239], ["N", 0.8333, 0.5, 0.1239], ["N", 0.0, 0.8333, 0.1239], ["N", 1.0, 0.3333, 0.1239], ["Ga", 0.1667, 0.6667, 0.1655], ["Ga", 0.3333, 1.0, 0.1655], ["Ga", 0.1667, 0.1667, 0.1655], ["Ga", 0.3333, 0.5, 0.1655], ["Ga", 0.5, 0.8333, 0.1655], ["Ga", 0.5, 0.3333, 0.1655], ["Ga", 0.6667, 0.6667, 0.1655], ["Ga", 0.8333, 1.0, 0.1655], ["Ga", 0.6667, 0.1667, 0.1655], ["Ga", 0.8333, 0.5, 0.1655], ["Ga", 0.0, 0.8333, 0.1655], ["Ga", 1.0, 0.3333, 0.1655], ["N", 0.0, 0.5, 0.1791], ["N", 0.1667, 0.8333, 0.1791], ["N", 0.0, 0.0, 0.1791], ["N", 0.1667, 0.3333, 0.1791], ["N", 0.3333, 0.6667, 0.1791], ["N", 0.3333, 0.1667, 0.1791], ["N", 0.5, 0.5, 0.1791], ["N", 0.6667, 0.8333, 0.1791], ["N", 0.5, 0.0, 0.1791], ["N", 0.6667, 0.3333, 0.1791], ["N", 0.8333, 0.6667, 0.1791], ["N", 0.8333, 0.1667, 0.1791], ["Ga", 0.0, 0.5, 0.2207], ["Ga", 0.1667, 0.8333, 0.2207], ["Ga", 0.0, 0.0, 0.2207], ["Ga", 0.1667, 0.3333, 0.2207], ["Ga", 0.3333, 0.6667, 0.2207], ["Ga", 0.3333, 0.1667, 0.2207], ["Ga", 0.5, 0.5, 0.2207], ["Ga", 0.6667, 0.8333, 0.2207], ["Ga", 0.5, 0.0, 0.2207], ["Ga", 0.6667, 0.3333, 0.2207], ["Ga", 0.8333, 0.6667, 0.2207], ["Ga", 0.8333, 0.1667, 0.2207], ["N", 0.1667, 0.6667, 0.2343], ["N", 0.3333, 1.0, 0.2343], ["N", 0.1667, 0.1667, 0.2343], ["N", 0.3333, 0.5, 0.2343], ["N", 0.5, 0.8333, 0.2343], ["N", 0.5, 0.3333, 0.2343], ["N", 0.6667, 0.6667, 0.2343], ["N", 0.8333, 1.0, 0.2343], ["N", 0.6667, 0.1667, 0.2343], ["N", 0.8333, 0.5, 0.2343], ["N", 0.0, 0.8333, 0.2343], ["N", 1.0, 0.3333, 0.2343], ["H", 0.3333, 1.0, 0.2559], ["H", 0.1667, 0.1667, 0.2559], ["H", 0.3333, 0.5, 0.2559], ["H", 0.5, 0.8333, 0.2559], ["H", 0.6667, 0.6667, 0.2559], ["H", 0.6667, 0.1667, 0.2559], ["H", 0.8333, 0.5, 0.2559], ["H", 0.0, 0.8333, 0.2559], ["H", 1.0, 0.3333, 0.2559], ["N", 0.5005, 0.4818, 0.64], ["Sc", 0.4539, 0.8119, 0.8212], ["N", 0.7915, 0.4755, 0.7971], ["O", 0.3946, 0.9033, 0.9043], ["O", 0.8774, 0.1042, 0.6952], ["O", 0.5495, 0.6854, 0.9083], ["O", 0.0029, 0.7944, 0.808], ["O", 0.3393, 0.1625, 0.636], ["N", 0.3888, 0.6292, 0.7978], ["O", 0.8268, 0.7941, 0.6826], ["O", 0.7111, 0.3292, 0.8522], ["N", 0.5778, 0.8724, 0.858], ["O", 0.6147, 0.8916, 0.794], ["Nb", 0.2353, 0.2814, 0.8738], ["O", 0.0293, 0.3818, 0.8413], ["Sc", 0.6886, 0.6267, 0.9337], ["O", 0.8955, 0.5279, 0.7403], ["O", 0.5153, 0.001, 0.6347], ["Sc", 0.8916, 0.6948, 0.7101], ["O", 0.2108, 0.6612, 0.7378], ["O", 0.0361, 0.5042, 0.964], ["Sc", 0.2497, 0.9755, 0.8865], ["O", 0.8201, 0.8038, 0.862], ["O", 0.6477, 0.8296, 0.9612], ["Sc", 0.2996, 0.4516, 0.6684], ["Sc", 0.9926, 0.941, 0.8375], ["Nb", 0.1342, 0.6419, 0.6574], ["O", 0.7039, 0.6966, 0.7777], ["O", 0.6427, 0.3075, 0.6325], ["N", 0.1768, 0.0284, 0.9216], ["O", 0.1485, 0.5136, 0.6853], ["Nb", 0.8035, 0.0583, 0.7903], ["Nb", 0.1356, 0.6498, 0.9358], ["O", 0.1447, 0.2786, 0.689], ["Nb", 0.0549, 0.5255, 0.721], ["O", 0.6702, 0.331, 0.9635], ["O", 0.9971, 0.8034, 0.7463], ["Sc", 0.6405, 0.6728, 0.6608], ["O", 0.304, 0.8646, 0.8187], ["Nb", 0.4896, 0.3061, 0.6547], ["N", 0.8038, 0.2338, 0.7986], ["Sc", 0.0249, 0.34, 0.9373], ["O", 0.6895, 0.1463, 0.7403], ["Nb", 0.1188, 0.7328, 0.8259], ["O", 0.4057, 0.3603, 0.6903], ["N", 0.573, 0.2498, 0.6845], ["Sc", 0.7541, 0.3337, 0.7623], ["Sc", 0.3517, 0.4729, 0.9266], ["N", 0.5302, 0.0165, 0.9592], ["Sc", 0.6596, 0.1576, 0.6572], ["O", 0.0972, 0.838, 0.8589], ["Sc", 0.5834, 0.329, 0.8826], ["O", 0.3375, 0.9605, 0.7305], ["O", 0.8484, 0.8353, 0.9179], ["Sc", 0.3831, 0.8074, 0.7158], ["O", 0.019, 0.3599, 0.7372], ["O", 0.2946, 0.7928, 0.6792], ["O", 0.324, 0.7108, 0.9619], ["O", 0.2547, 0.6407, 0.8482], ["Nb", 0.9835, 0.8552, 0.6548], ["O", 0.1385, 0.8034, 0.9632], ["O", 0.079, 0.5747, 0.8038], ["O", 0.6837, 0.5716, 0.7123], ["Sc", 0.9048, 0.6741, 0.8803], ["Nb", 0.6742, 0.1852, 0.945], ["O", 0.4673, 0.6633, 0.6809], ["Nb", 0.1579, 0.955, 0.7281], ["O", 0.451, 0.512, 0.7495], ["O", 0.2569, 0.6038, 0.9141], ["O", 0.1662, 0.3416, 0.6358], ["O", 0.6929, 0.9738, 0.9084], ["Sc", 0.4752, 0.8286, 0.9341], ["N", 0.915, 0.0438, 0.8163], ["Sc", 0.0956, 0.4977, 0.8772], ["O", 0.1173, 0.7995, 0.6366], ["Nb", 0.0379, 0.8745, 0.9369], ["O", 0.1282, 0.3332, 0.8991], ["O", 0.631, 0.8128, 0.6358], ["N", 0.8458, 0.1773, 0.957], ["O", 0.007, 0.5095, 0.6331], ["Sc", 0.8168, 0.9737, 0.9427], ["Nb", 0.5362, 0.6878, 0.7691], ["Sc", 0.7198, 0.0026, 0.7213], ["O", 0.8345, 0.182, 0.6371], ["O", 0.5021, 0.5133, 0.9571], ["Nb", 0.8508, 0.3897, 0.8237], ["O", 0.8721, 0.051, 0.7529], ["Nb", 0.6769, 0.8257, 0.8823], ["O", 0.9945, 0.6172, 0.6884], ["Sc", 0.0381, 0.1931, 0.7235], ["O", 0.1672, 0.1205, 0.7375], ["N", 0.3967, 0.3572, 0.896], ["Sc", 0.4697, 0.8218, 0.6562], ["Sc", 0.8667, 0.6619, 0.7777], ["O", 0.6504, 0.212, 0.9065], ["O", 0.8248, 0.6918, 0.6353], ["O", 0.5471, 0.8087, 0.739], ["Sc", 0.0006, 0.1828, 0.658], ["O", 0.563, 0.9783, 0.6932], ["N", 0.0626, 0.739, 0.9117], ["Sc", 0.5518, 0.0322, 0.8808], ["O", 0.8346, 0.6727, 0.9617], ["O", 0.2984, 0.6626, 0.6344], ["Nb", 0.519, 0.4208, 0.7241], ["O", 0.9894, 0.4699, 0.9133], ["O", 0.1951, 0.3619, 0.9581], ["Nb", 0.2207, 0.4994, 0.8208], ["O", 0.9807, 0.9861, 0.9641], ["N", 0.0864, 0.9036, 0.6926], ["O", 0.7211, 0.5341, 0.8995], ["N", 0.5595, 0.3051, 0.7456], ["O", 0.9749, 0.5757, 0.8548], ["N", 0.2846, 0.3987, 0.8409], ["Sc", 0.5271, 0.1342, 0.7196], ["O", 0.4388, 0.1213, 0.8712], ["O", 0.1541, 0.0911, 0.8629], ["N", 0.0028, 0.0123, 0.6375]]}, "structure_after_r2scan": {"lattice_angstrom": [[9.567, 5.524, 0.0], [-9.567, 5.524, 0.0], [0.0, 0.0, 47.077]], "sites_fractional": [["Ga", 0.9965, 0.4975, 0.5945], ["Ga", 0.1599, 0.8302, 0.596], ["Ga", 0.998, 0.0038, 0.5963], ["Ga", 0.1675, 0.3361, 0.597], ["Ga", 0.3273, 0.6647, 0.5946], ["Ga", 0.3287, 0.164, 0.5951], ["Ga", 0.499, 0.4976, 0.5982], ["Ga", 0.6622, 0.8304, 0.5969], ["Ga", 0.4995, 0.0, 0.5958], ["Ga", 0.6626, 0.3306, 0.5949], ["Ga", 0.8298, 0.6682, 0.5966], ["Ga", 0.8309, 0.1679, 0.5975], ["N", 0.162, 0.6668, 0.5814], ["N", 0.3293, 0.996, 0.5831], ["N", 0.1649, 0.1684, 0.5823], ["N", 0.3341, 0.5009, 0.5829], ["N", 0.4964, 0.8318, 0.5823], ["N", 0.4963, 0.3311, 0.5819], ["N", 0.6631, 0.6647, 0.5826], ["N", 0.8287, 0.9997, 0.5834], ["N", 0.666, 0.166, 0.582], ["N", 0.8296, 0.5005, 0.583], ["N", 0.9971, 0.8353, 0.5825], ["N", 0.9983, 0.3315, 0.5825], ["Ga", 0.1663, 0.6672, 0.5404], ["Ga", 0.3329, 0.9993, 0.5412], ["Ga", 0.1663, 0.1672, 0.541], ["Ga", 0.3339, 0.4997, 0.5414], ["Ga", 0.5, 0.8333, 0.5411], ["Ga", 0.4996, 0.3337, 0.5409], ["Ga", 0.6658, 0.6662, 0.5414], ["Ga", 0.8324, 1.0, 0.5416], ["Ga", 0.6672, 0.1666, 0.5409], ["Ga", 0.8326, 0.5005, 0.5411], ["Ga", 0.9995, 0.8337, 0.5411], ["Ga", 0.9998, 0.3325, 0.5412], ["N", 0.0, 0.5, 0.5272], ["N", 0.1667, 0.8333, 0.5272], ["N", 0.0, 0.0, 0.5272], ["N", 0.1667, 0.3333, 0.5272], ["N", 0.3333, 0.6667, 0.5272], ["N", 0.3333, 0.1667, 0.5272], ["N", 0.5, 0.5, 0.5272], ["N", 0.6667, 0.8333, 0.5272], ["N", 0.5, 0.0, 0.5272], ["N", 0.6667, 0.3333, 0.5272], ["N", 0.8333, 0.6667, 0.5272], ["N", 0.8333, 0.1667, 0.5272], ["Ga", 0.0, 0.5, 0.4857], ["Ga", 0.1667, 0.8333, 0.4857], ["Ga", 0.0, 0.0, 0.4857], ["Ga", 0.1667, 0.3333, 0.4857], ["Ga", 0.3333, 0.6667, 0.4857], ["Ga", 0.3333, 0.1667, 0.4857], ["Ga", 0.5, 0.5, 0.4857], ["Ga", 0.6667, 0.8333, 0.4857], ["Ga", 0.5, 0.0, 0.4857], ["Ga", 0.6667, 0.3333, 0.4857], ["Ga", 0.8333, 0.6667, 0.4857], ["Ga", 0.8333, 0.1667, 0.4857], ["N", 0.1667, 0.6667, 0.4721], ["N", 0.3333, 1.0, 0.4721], ["N", 0.1667, 0.1667, 0.4721], ["N", 0.3333, 0.5, 0.4721], ["N", 0.5, 0.8333, 0.4721], ["N", 0.5, 0.3333, 0.4721], ["N", 0.6667, 0.6667, 0.4721], ["N", 0.8333, 1.0, 0.4721], ["N", 0.6667, 0.1667, 0.4721], ["N", 0.8333, 0.5, 0.4721], ["N", 0.0, 0.8333, 0.4721], ["N", 1.0, 0.3333, 0.4721], ["Ga", 0.1667, 0.6667, 0.4305], ["Ga", 0.3333, 1.0, 0.4305], ["Ga", 0.1667, 0.1667, 0.4305], ["Ga", 0.3333, 0.5, 0.4305], ["Ga", 0.5, 0.8333, 0.4305], ["Ga", 0.5, 0.3333, 0.4305], ["Ga", 0.6667, 0.6667, 0.4305], ["Ga", 0.8333, 1.0, 0.4305], ["Ga", 0.6667, 0.1667, 0.4305], ["Ga", 0.8333, 0.5, 0.4305], ["Ga", 0.0, 0.8333, 0.4305], ["Ga", 1.0, 0.3333, 0.4305], ["N", 0.0, 0.5, 0.4169], ["N", 0.1667, 0.8333, 0.4169], ["N", 0.0, 0.0, 0.4169], ["N", 0.1667, 0.3333, 0.4169], ["N", 0.3333, 0.6667, 0.4169], ["N", 0.3333, 0.1667, 0.4169], ["N", 0.5, 0.5, 0.4169], ["N", 0.6667, 0.8333, 0.4169], ["N", 0.5, 0.0, 0.4169], ["N", 0.6667, 0.3333, 0.4169], ["N", 0.8333, 0.6667, 0.4169], ["N", 0.8333, 0.1667, 0.4169], ["Ga", 0.0, 0.5, 0.3753], ["Ga", 0.1667, 0.8333, 0.3753], ["Ga", 0.0, 0.0, 0.3753], ["Ga", 0.1667, 0.3333, 0.3753], ["Ga", 0.3333, 0.6667, 0.3753], ["Ga", 0.3333, 0.1667, 0.3753], ["Ga", 0.5, 0.5, 0.3753], ["Ga", 0.6667, 0.8333, 0.3753], ["Ga", 0.5, 0.0, 0.3753], ["Ga", 0.6667, 0.3333, 0.3753], ["Ga", 0.8333, 0.6667, 0.3753], ["Ga", 0.8333, 0.1667, 0.3753], ["N", 0.1667, 0.6667, 0.3617], ["N", 0.3333, 1.0, 0.3617], ["N", 0.1667, 0.1667, 0.3617], ["N", 0.3333, 0.5, 0.3617], ["N", 0.5, 0.8333, 0.3617], ["N", 0.5, 0.3333, 0.3617], ["N", 0.6667, 0.6667, 0.3617], ["N", 0.8333, 1.0, 0.3617], ["N", 0.6667, 0.1667, 0.3617], ["N", 0.8333, 0.5, 0.3617], ["N", 0.0, 0.8333, 0.3617], ["N", 1.0, 0.3333, 0.3617], ["H", 0.3333, 1.0, 0.3401], ["H", 0.1667, 0.1667, 0.3401], ["H", 0.3333, 0.5, 0.3401], ["H", 0.5, 0.8333, 0.3401], ["H", 0.6667, 0.6667, 0.3401], ["H", 0.6667, 0.1667, 0.3401], ["H", 0.8333, 0.5, 0.3401], ["H", 0.0, 0.8333, 0.3401], ["H", 1.0, 0.3333, 0.3401], ["Ga", 0.0051, 0.4999, 0.0014], ["Ga", 0.1659, 0.8283, 0.001], ["Ga", 0.0003, 0.9972, 0.0017], ["Ga", 0.1767, 0.3404, 0.9975], ["Ga", 0.3341, 0.6722, 0.9998], ["Ga", 0.3361, 0.1666, 0.0059], ["Ga", 0.5039, 0.5043, 0.9961], ["Ga", 0.6634, 0.829, 0.0004], ["Ga", 0.5064, 0.9991, 0.9977], ["Ga", 0.6717, 0.3359, 0.0013], ["Ga", 0.8372, 0.6673, 0.9994], ["Ga", 0.8405, 0.1678, 0.9984], ["N", 0.1684, 0.6663, 0.0152], ["N", 0.337, 0.999, 0.0125], ["N", 0.1696, 0.1695, 0.0129], ["N", 0.3399, 0.5055, 0.0121], ["N", 0.5012, 0.8347, 0.0141], ["N", 0.5022, 0.3367, 0.0127], ["N", 0.6679, 0.6644, 0.0131], ["N", 0.8328, 0.9987, 0.0134], ["N", 0.672, 0.1676, 0.0134], ["N", 0.8382, 0.501, 0.0139], ["N", 0.0028, 0.833, 0.0147], ["N", 0.0068, 0.3318, 0.0132], ["Ga", 0.1671, 0.6663, 0.0558], ["Ga", 0.3342, 0.9981, 0.0553], ["Ga", 0.1655, 0.1677, 0.0554], ["Ga", 0.3346, 0.5012, 0.054], ["Ga", 0.5001, 0.8335, 0.055], ["Ga", 0.502, 0.3363, 0.0553], ["Ga", 0.6666, 0.6662, 0.0545], ["Ga", 0.8322, 0.9999, 0.0549], ["Ga", 0.6677, 0.1661, 0.0546], ["Ga", 0.8346, 0.5009, 0.0552], ["Ga", 0.9997, 0.8325, 0.0555], ["Ga", 0.0006, 0.3325, 0.0547], ["N", 0.0, 0.5, 0.0688], ["N", 0.1667, 0.8333, 0.0688], ["N", 0.0, 0.0, 0.0688], ["N", 0.1667, 0.3333, 0.0688], ["N", 0.3333, 0.6667, 0.0688], ["N", 0.3333, 0.1667, 0.0688], ["N", 0.5, 0.5, 0.0688], ["N", 0.6667, 0.8333, 0.0688], ["N", 0.5, 0.0, 0.0688], ["N", 0.6667, 0.3333, 0.0688], ["N", 0.8333, 0.6667, 0.0688], ["N", 0.8333, 0.1667, 0.0688], ["Ga", 0.0, 0.5, 0.1103], ["Ga", 0.1667, 0.8333, 0.1103], ["Ga", 0.0, 0.0, 0.1103], ["Ga", 0.1667, 0.3333, 0.1103], ["Ga", 0.3333, 0.6667, 0.1103], ["Ga", 0.3333, 0.1667, 0.1103], ["Ga", 0.5, 0.5, 0.1103], ["Ga", 0.6667, 0.8333, 0.1103], ["Ga", 0.5, 0.0, 0.1103], ["Ga", 0.6667, 0.3333, 0.1103], ["Ga", 0.8333, 0.6667, 0.1103], ["Ga", 0.8333, 0.1667, 0.1103], ["N", 0.1667, 0.6667, 0.1239], ["N", 0.3333, 1.0, 0.1239], ["N", 0.1667, 0.1667, 0.1239], ["N", 0.3333, 0.5, 0.1239], ["N", 0.5, 0.8333, 0.1239], ["N", 0.5, 0.3333, 0.1239], ["N", 0.6667, 0.6667, 0.1239], ["N", 0.8333, 1.0, 0.1239], ["N", 0.6667, 0.1667, 0.1239], ["N", 0.8333, 0.5, 0.1239], ["N", 0.0, 0.8333, 0.1239], ["N", 1.0, 0.3333, 0.1239], ["Ga", 0.1667, 0.6667, 0.1655], ["Ga", 0.3333, 1.0, 0.1655], ["Ga", 0.1667, 0.1667, 0.1655], ["Ga", 0.3333, 0.5, 0.1655], ["Ga", 0.5, 0.8333, 0.1655], ["Ga", 0.5, 0.3333, 0.1655], ["Ga", 0.6667, 0.6667, 0.1655], ["Ga", 0.8333, 1.0, 0.1655], ["Ga", 0.6667, 0.1667, 0.1655], ["Ga", 0.8333, 0.5, 0.1655], ["Ga", 0.0, 0.8333, 0.1655], ["Ga", 1.0, 0.3333, 0.1655], ["N", 0.0, 0.5, 0.1791], ["N", 0.1667, 0.8333, 0.1791], ["N", 0.0, 0.0, 0.1791], ["N", 0.1667, 0.3333, 0.1791], ["N", 0.3333, 0.6667, 0.1791], ["N", 0.3333, 0.1667, 0.1791], ["N", 0.5, 0.5, 0.1791], ["N", 0.6667, 0.8333, 0.1791], ["N", 0.5, 0.0, 0.1791], ["N", 0.6667, 0.3333, 0.1791], ["N", 0.8333, 0.6667, 0.1791], ["N", 0.8333, 0.1667, 0.1791], ["Ga", 0.0, 0.5, 0.2207], ["Ga", 0.1667, 0.8333, 0.2207], ["Ga", 0.0, 0.0, 0.2207], ["Ga", 0.1667, 0.3333, 0.2207], ["Ga", 0.3333, 0.6667, 0.2207], ["Ga", 0.3333, 0.1667, 0.2207], ["Ga", 0.5, 0.5, 0.2207], ["Ga", 0.6667, 0.8333, 0.2207], ["Ga", 0.5, 0.0, 0.2207], ["Ga", 0.6667, 0.3333, 0.2207], ["Ga", 0.8333, 0.6667, 0.2207], ["Ga", 0.8333, 0.1667, 0.2207], ["N", 0.1667, 0.6667, 0.2343], ["N", 0.3333, 1.0, 0.2343], ["N", 0.1667, 0.1667, 0.2343], ["N", 0.3333, 0.5, 0.2343], ["N", 0.5, 0.8333, 0.2343], ["N", 0.5, 0.3333, 0.2343], ["N", 0.6667, 0.6667, 0.2343], ["N", 0.8333, 1.0, 0.2343], ["N", 0.6667, 0.1667, 0.2343], ["N", 0.8333, 0.5, 0.2343], ["N", 0.0, 0.8333, 0.2343], ["N", 1.0, 0.3333, 0.2343], ["H", 0.3333, 1.0, 0.2559], ["H", 0.1667, 0.1667, 0.2559], ["H", 0.3333, 0.5, 0.2559], ["H", 0.5, 0.8333, 0.2559], ["H", 0.6667, 0.6667, 0.2559], ["H", 0.6667, 0.1667, 0.2559], ["H", 0.8333, 0.5, 0.2559], ["H", 0.0, 0.8333, 0.2559], ["H", 1.0, 0.3333, 0.2559], ["N", 0.5071, 0.4796, 0.6384], ["Sc", 0.4769, 0.7877, 0.8196], ["N", 0.8276, 0.4634, 0.7963], ["O", 0.4065, 0.8907, 0.903], ["O", 0.8829, 0.1022, 0.6948], ["O", 0.5602, 0.6655, 0.9072], ["O", 0.0276, 0.7752, 0.8066], ["O", 0.3356, 0.161, 0.6345], ["N", 0.4055, 0.6, 0.7951], ["O", 0.8319, 0.8083, 0.6831], ["O", 0.7316, 0.3162, 0.8512], ["N", 0.6001, 0.857, 0.8571], ["O", 0.6345, 0.872, 0.7926], ["Nb", 0.2518, 0.2633, 0.8738], ["O", 0.0547, 0.3646, 0.8418], ["Sc", 0.6957, 0.6068, 0.9322], ["O", 0.9041, 0.5405, 0.7395], ["O", 0.5199, 0.0007, 0.6347], ["Sc", 0.8984, 0.7059, 0.7105], ["O", 0.2145, 0.6539, 0.7374], ["O", 0.0399, 0.4974, 0.9631], ["Sc", 0.2647, 0.962, 0.8858], ["O", 0.8405, 0.7856, 0.8616], ["O", 0.6487, 0.8217, 0.961], ["Sc", 0.3003, 0.4519, 0.6694], ["Sc", 0.0151, 0.9209, 0.8363], ["Nb", 0.1396, 0.6518, 0.6576], ["O", 0.7188, 0.6754, 0.7709], ["O", 0.6401, 0.3022, 0.6339], ["N", 0.181, 0.0207, 0.919], ["O", 0.147, 0.5154, 0.6845], ["Nb", 0.8213, 0.0369, 0.7893], ["Nb", 0.1455, 0.6444, 0.935], ["O", 0.1435, 0.2848, 0.6898], ["Nb", 0.0559, 0.528, 0.7198], ["O", 0.672, 0.3264, 0.9623], ["O", 0.0113, 0.8115, 0.7461], ["Sc", 0.6473, 0.6674, 0.6618], ["O", 0.3277, 0.8412, 0.8157], ["Nb", 0.4804, 0.3042, 0.6542], ["N", 0.8331, 0.2189, 0.7977], ["Sc", 0.0349, 0.3333, 0.937], ["O", 0.6997, 0.1268, 0.7411], ["Nb", 0.1443, 0.7146, 0.8244], ["O", 0.4004, 0.3533, 0.6877], ["N", 0.5642, 0.2509, 0.6873], ["Sc", 0.7913, 0.3228, 0.7611], ["Sc", 0.3627, 0.4596, 0.9248], ["N", 0.5339, 0.0093, 0.9579], ["Sc", 0.6585, 0.1551, 0.6583], ["O", 0.1244, 0.821, 0.8573], ["Sc", 0.5997, 0.3138, 0.8805], ["O", 0.3466, 0.9596, 0.7307], ["O", 0.8523, 0.8265, 0.9175], ["Sc", 0.3878, 0.8039, 0.717], ["O", 0.9926, 0.3524, 0.7361], ["O", 0.3025, 0.792, 0.6798], ["O", 0.3278, 0.7085, 0.9618], ["O", 0.2852, 0.6236, 0.8474], ["Nb", 0.987, 0.8629, 0.6554], ["O", 0.1438, 0.8004, 0.9625], ["O", 0.1071, 0.5526, 0.8037], ["O", 0.6971, 0.5589, 0.7011], ["Sc", 0.9214, 0.6533, 0.8786], ["Nb", 0.6779, 0.1786, 0.9446], ["O", 0.4699, 0.6584, 0.6799], ["Nb", 0.1695, 0.9632, 0.7283], ["O", 0.4716, 0.4982, 0.7416], ["O", 0.2764, 0.6052, 0.9141], ["O", 0.1693, 0.3429, 0.6358], ["O", 0.7001, 0.958, 0.9076], ["Sc", 0.48, 0.8124, 0.9327], ["N", 0.9389, 0.0179, 0.8131], ["Sc", 0.1234, 0.4898, 0.8763], ["O", 0.1217, 0.8065, 0.6364], ["Nb", 0.0451, 0.8703, 0.9355], ["O", 0.1554, 0.3317, 0.8993], ["O", 0.633, 0.8063, 0.6355], ["N", 0.8504, 0.1715, 0.9566], ["O", 0.0138, 0.517, 0.6332], ["Sc", 0.8178, 0.9634, 0.9425], ["Nb", 0.5443, 0.6569, 0.7641], ["Sc", 0.7267, 0.9855, 0.7204], ["O", 0.833, 0.1817, 0.6372], ["O", 0.5094, 0.5042, 0.9566], ["Nb", 0.8761, 0.3727, 0.8234], ["O", 0.8824, 0.0347, 0.751], ["Nb", 0.6953, 0.8089, 0.8821], ["O", 0.0017, 0.6278, 0.6885], ["Sc", 0.0399, 0.1936, 0.724], ["O", 0.1793, 0.1293, 0.7367], ["N", 0.414, 0.3437, 0.8959], ["Sc", 0.4774, 0.8208, 0.6567], ["Sc", 0.8849, 0.6485, 0.7763], ["O", 0.6651, 0.1983, 0.9056], ["O", 0.8312, 0.6972, 0.6356], ["O", 0.551, 0.7919, 0.7372], ["Sc", 0.0021, 0.1862, 0.6586], ["O", 0.5719, 0.9781, 0.6926], ["N", 0.0726, 0.7334, 0.9111], ["Sc", 0.5685, 0.0162, 0.8798], ["O", 0.839, 0.6642, 0.9612], ["O", 0.3029, 0.672, 0.6338], ["Nb", 0.5506, 0.3992, 0.7172], ["O", 0.0111, 0.4664, 0.9119], ["O", 0.2013, 0.3561, 0.9582], ["Nb", 0.2458, 0.478, 0.8206], ["O", 0.9872, 0.9803, 0.9632], ["N", 0.0951, 0.912, 0.6925], ["O", 0.7375, 0.5201, 0.8981], ["N", 0.5992, 0.3104, 0.7445], ["O", 0.0005, 0.5599, 0.8539], ["N", 0.3087, 0.3745, 0.8402], ["Sc", 0.5413, 0.1265, 0.7218], ["O", 0.4564, 0.107, 0.87], ["O", 0.1729, 0.0747, 0.8614], ["N", 0.0056, 0.0168, 0.6369]]}, "definitions": "The barrier for holes is the channel's valence edge less the insulator's, and that for electrons is the insulator's conduction edge less the channel's. By our own rule, the glass's valence edge passes over one filled level for every 20 anions, which in oxides usually puts it 0.2 to 0.7 eV under the highest, and with nitrogen can put it further. Its conduction edge passes over up to as many empty levels that are spread over fewer than ten atoms.", "run_times": ["r²SCAN and HSE06 on the channel's crystal (4 atoms): 11 s on 16 vCPUs (Intel Xeon).", "melt, quench and vibrations of the glass with PET-MAD, 6 runs (109 atoms): 1,746 to 2,359 s each on 4 vCPUs (AMD EPYC).", "r²SCAN relaxation of the glass in the DFT code, 6 runs (109 atoms): 210 to 830 s each on 16 vCPUs (Intel Xeon).", "levels of the glass in the DFT code, once with HSE06 and twice with dielectric-dependent PBE0, 6 runs (109 atoms): 312 to 743 s each on 16 vCPUs (Intel Xeon).", "melt and quench of the insulator on the channel with PET-MAD, 10 runs (285 atoms): 1,357 to 1,945 s each on 16 vCPUs (AMD EPYC).", "r²SCAN relaxation of the stack in the DFT code, 10 runs (375 atoms): 608 to 1,075 s each on 16 vCPUs (Intel Xeon)."]}